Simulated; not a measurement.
{"formula": "YbS2", "space_group": "P-1", "property": "magnetic moments under pressure", "method": {"name": "r²SCAN, from cells of slightly less and more volume with the shape and atoms relaxed, at 0 K", "program": "dft", "known_error": "In our tests of r²SCAN on three strongly magnetic metals, the net moment's fall with pressure was within 12% of the measured one in two of them, but three times too small in YFe₂, and in 29 crystals whose d ln m/d ln V was 1 or more, another meta-GGA found no magnetic order in half, and typically differed by a factor of two in the rest."}, "notes": ["The values leave out spin–orbit coupling.", "The remaining notes are on the crystal's structure and ground state.", "r²SCAN binds trivalent Yb too weakly, by about 0.6 eV for each Yb atom beyond its usual error, and divalent YbCl₂ by 0.4, in our tests against measurement. It also puts Yb's filled 4f levels too high, which narrows the gap of a compound of divalent Yb or closes it.", "r²SCAN can give a metal moments that are too large, or that the real one lacks, and can choose the wrong order."], "caution": "Some of these results are doubtful; see the notes after them.", "values": {"log_moment_slope_with_log_volume": 0.36, "hydrostatic_bulk_modulus_GPa": 63.7}, "structure": {"cell": {"a": 7.78, "b": 8.106, "c": 9.097, "alpha": 70.22, "beta": 85.54, "gamma": 70.67}, "sites": [["Yb", "2i", 0.0579, 0.4777, 0.2841], ["Yb", "2i", 0.0689, 0.9612, 0.7816], ["Yb", "2i", 0.4367, 0.777, 0.4744], ["Yb", "2i", 0.4408, 0.2869, 0.9663], ["S", "2i", 0.1081, 0.5633, 0.9551], ["S", "2i", 0.1247, 0.0893, 0.4384], ["S", "2i", 0.2439, 0.0136, 0.0098], ["S", "2i", 0.2451, 0.5133, 0.5105], ["S", "2i", 0.2511, 0.7404, 0.2432], ["S", "2i", 0.2608, 0.2302, 0.7431], ["S", "2i", 0.3627, 0.1684, 0.3161], ["S", "2i", 0.3885, 0.6735, 0.7995]], "relaxed_in": "r²SCAN", "starting_structure": "a calculated one from the Materials Project"}, "ground_state": {"method": "r²SCAN", "program": "dft", "energy_above_hull_meV_per_atom": 92, "magnetic_order": "ferromagnetic"}, "notes_on_the_results": {"notes": ["With 2% less and more volume (steps of 0.02 in ln V), and the shape and atoms relaxed, in the same magnetic order, the pressure changes by +1.34 and −1.21 GPa, which is a bulk modulus of 63.7 GPa. Each 1% of volume changes a by 0.29%, b by 0.40% and c by 0.37%, and the angles too.", "The integral of the spin density's size, which is 0.19 μB per atom, changes by −0.85% when squeezed and by +0.58% when stretched, so d ln m/d ln V is 0.36. The net moment changes by −0.005 and +0.003 μB per formula unit.", "Its elastic constants didn't settle whether the structure is mechanically stable, and these results are for it with its symmetry kept.", "The remaining notes are on the crystal's structure and ground state.", "The crystal's relaxation began in space group C2/c with 6 atoms in the primitive cell, and didn't keep that symmetry.", "Another structure of this formula, one built by analogy with a form of LaS₂, in space group Pnma, lies 39 meV per atom below the crystal.", "With an open 4f shell on Yb, the crystal may really have a gap: in our tests r²SCAN left none in NaYbS₂, to which HSE06 gave 2.2 eV."]}, "run_times": {"this_property": ["r²SCAN relaxation in a fixed cell, with its SCF unconverged, 8 runs (24 atoms, 210 k-points, spin-polarised): 12 to 16 min each on 16 vCPUs (AMD EPYC), summing to 1.8 h.", "r²SCAN relaxation in a fixed cell, 9 runs (24 atoms, 210 k-points, spin-polarised): from 38 min (3 steps) to 3.1 h (10 steps) on 32 vCPUs (Intel Xeon), summing to 18 h.", "r²SCAN relaxation in a fixed cell, 2 runs (24 atoms, 210 k-points, spin-polarised, 6 steps): 34 to 39 min each on 16 vCPUs (AMD EPYC).", "Together these used 619 vCPU-hours."]}}